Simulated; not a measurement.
{"formula": "Ti4WPd3", "space_group": "P4/mmm", "property": "magnetic ground state among collinear orders", "method": {"name": "r²SCAN", "program": "dft", "known_error": "On metals with no moment on V to Ni or in an f shell in our tests, it told rightly whether a magnet has a net moment or is an antiferromagnet in 4 of 7, gave moments to 7 of 18 that have no magnetic order, and made weak magnets' moments several times too large. Its competing phases and elements may have used any of our builds. Put on one zero, their energies agreed within 0.13 meV per atom in nine of ten, but about one magnetic run in fifty ended in another state."}, "notes": ["The moments are spins alone, and a site's is that within a sphere whose radius is about 0.4 of its atom's shortest bond.", "A label such as Ti2 counts that element's sites, in the structure's order.", "The values with spin–orbit coupling rest on a further run, with no atom moved and the spins started along c. All the others leave it out.", "r²SCAN can give a metal moments that are too large, or that the real one lacks, and can choose the wrong order."], "caution": "Some of these results are doubtful; see the notes after them.", "structure": {"cell": {"a": 3.088, "c": 13.266}, "sites": [["Ti", "2g", 0, 0, 0.1174], ["Ti", "2g", 0, 0, 0.3722], ["W", "1c", 0.5, 0.5, 0], ["Pd", "1d", 0.5, 0.5, 0.5], ["Pd", "2h", 0.5, 0.5, 0.2424]], "relaxed_in": "r²SCAN", "starting_structure": "a calculated one from the Alexandria database"}, "values": {"magnetic_order": "antiferromagnetic", "kind_of_order_is_decided_in_this_method": true, "net_moment_μB_per_formula_unit": 0.0, "site_moments_μB": {"Ti2": [0.67, -0.67], "Pd2": [0.04, -0.04]}, "with_spin_orbit": {"sizes_of_spin_moments_μB": {"Ti": {"from": 0.02, "to": 0.69}}}, "without_it_on_the_same_k_points": {"sizes_of_spin_moments_μB": {"Ti": {"from": 0.02, "to": 0.69}}}, "list_of_orders": [{"order": "the ground state's order (spins opposed in none of the Ti2–Ti2 pairs at 3.09 Å, all at 3.39 Å and all at 9.88 Å)", "energy_meV_per_magnetic_atom": -8.3}, {"order": "spins opposed in none of the Ti2–Ti2 pairs at 3.09 Å, all at 3.39 Å and none at 9.88 Å", "energy_meV_per_magnetic_atom": -5.9}, {"order": "parallel spins", "energy_meV_per_magnetic_atom": 0}, {"order": "spins opposed in none of the Ti2–Ti2 pairs at 3.09 Å, none at 3.39 Å and all at 9.88 Å", "energy_meV_per_magnetic_atom": 0.4}]}, "ground_state": {"method": "r²SCAN", "program": "dft", "energy_above_hull_meV_per_atom": 53}, "notes_on_the_results": {"notes": ["By their coarse meshes of k-points, the list's energies can be several meV off.", "Spins are parallel out to 3.09 Å, and opposed in all of the Ti2–Ti2 pairs at 3.39 Å and in none at 4.37 Å. The spins form alternating (001) layers, 3.4 to 9.9 Å apart.", "This is the lowest state found from 13 collinear starts. The list's distances and energies, per magnetic atom, are from rougher runs with fewer k-points, on the structure relaxed from parallel spins. With the full k-points, and relaxed only where that promised a gain, this state lies 7.6 meV per magnetic atom below parallel spins. Relaxing this order promised next to no gain, so its structure is the one to which the parallel start relaxed. The list leaves out further states, from +31 up. The atoms that count as magnetic here are half of the Ti."]}}